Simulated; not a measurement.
{"formula": "MgCr3(SO4)6", "space_group": "R3", "property": "relaxed structure and formation energy", "method": {"name": "r²SCAN+U (U = 1 eV on Cr)", "program": "dft", "known_error": "On oxides and halides with a U in our tests, it missed measured formation enthalpies by 0.03 eV per atom and volumes by 1% on average. Its competing phases and elements may have used any of our builds. Put on one zero, their energies agreed within 0.13 meV per atom in nine of ten, but about one magnetic run in fifty ended in another state."}, "notes": ["A learned potential took the relaxation's first steps, and DFT finished it. No distortion of lower symmetry was looked for, except any that an order of spins or orbitals brings, so the crystal may be unstable against one.", "The hull is built from a list of measured and predicted phases of these elements, in the same method. Most of those were relaxed by a learned potential and then loosely by DFT, which in a few left the potential's cell as it was.", "The energies of the metals with a U, and of O₂, F₂ and Cl₂, each have a shift that is fitted to measured formation enthalpies.", "A label such as Cr1 counts that element's sites, in the structure's order.", "The formation energy is relative to hcp Mg, Cr's fitted energy, orthorhombic S₈ and O₂'s fitted energy.", "In our tests on oxides, the gap in r²SCAN with a U missed measured ones by 0.5 eV on average, and was about as often too wide as too narrow.", "r²SCAN+U can choose the wrong magnetic order, or give one to a crystal that really has none."], "caution": "Some of these results are doubtful; see the notes after them.", "structure": {"cell": {"a": 8.18, "c": 22.025}, "sites": [["Mg", "3a", 0, 0, -0.0008], ["Cr", "3a", 0, 0, 0.2084], ["Cr", "3a", 0, 0, 0.4956], ["Cr", "3a", 0, 0, 0.7027], ["S", "9b", -0.0002, 0.709, 0.102], ["S", "9b", 0.0543, 0.3782, 0.2696], ["O", "9b", 0.0456, 0.8302, 0.4442], ["O", "9b", 0.0801, 0.851, 0.0548], ["O", "9b", 0.085, 0.8617, 0.7523], ["O", "9b", 0.141, 0.6881, 0.8268], ["O", "9b", 0.1452, 0.4626, 0.2112], ["O", "9b", 0.1604, 0.4705, 0.9319], ["O", "9b", 0.1809, 0.4258, 0.6167], ["O", "9b", 0.2025, 0.4466, 0.3182]], "relaxed_in": "r²SCAN+U (U = 1 eV on Cr)", "before_relaxation": {"source": "a calculated one from the Materials Project", "space_group": "R3", "cell": {"a": 8.333, "c": 22.363}, "sites": [["Mg", "3a", 0, 0, 0], ["Cr", "3a", 0, 0, 0.2079], ["Cr", "3a", 0, 0, 0.4966], ["Cr", "3a", 0, 0, 0.7026], ["S", "9b", 0.0031, 0.7103, 0.1022], ["S", "9b", 0.0504, 0.3784, 0.2694], ["O", "9b", 0.0391, 0.8299, 0.4432], ["O", "9b", 0.079, 0.8495, 0.0548], ["O", "9b", 0.0794, 0.8545, 0.7548], ["O", "9b", 0.1338, 0.6771, 0.8269], ["O", "9b", 0.1364, 0.4666, 0.2116], ["O", "9b", 0.1575, 0.4665, 0.9303], ["O", "9b", 0.1814, 0.4305, 0.6168], ["O", "9b", 0.1947, 0.4431, 0.3175]]}}, "values": {"formation_energy_eV_per_atom": -1.804, "energy_above_hull_meV_per_atom": 16, "band_gap_eV": 0.08, "gap_is_direct": false, "least_direct_gap_eV": 0.16, "density_g_per_cm3": 2.95, "volume_Å3_per_atom": 12.51, "magnetic_order": "ferromagnetic", "kind_of_order_is_decided_in_this_method": true, "net_moment_μB_per_formula_unit": 8.0, "dimensions_of_bonding": 3, "is_polar": true, "nearest_neighbours_Å": {"S–O": 1.44, "Cr–O": 1.93, "Mg–O": 2.04}, "neighbours": {"Mg": "6 O (3 at 2.04 and 3 at 2.05 Å) [MgO₆ octahedron, angles 88 to 94°]", "Cr1 and Cr2": "6 O at 1.94 to 1.98 Å [CrO₆ octahedron, angles 84 to 98°]", "Cr3": "6 O at 1.93 Å [CrO₆ octahedron]", "S1 and S2": "4 O at 1.44 to 1.50 Å", "O1, O3, O4, O5, O6 and O8": "1 S at 1.47 to 1.50 Å and 1 Cr at 1.93 to 1.98 Å (S–O–Cr 136 to 153°)", "O2 and O7": "1 S at 1.44 to 1.45 Å and 1 Mg at 2.04 to 2.05 Å"}, "lowest_mixture_of_other_formulas": [{"formula": "Cr2(SO4)3", "space_group": "R-3", "share_of_atoms": 0.75, "formation_energy_eV_per_atom": -1.794}, {"formula": "MgS2O7", "space_group": "P-1", "share_of_atoms": 0.147, "formation_energy_eV_per_atom": -1.896, "structure_is_from": "the Materials Project"}, {"formula": "MgSO4", "space_group": "Cmcm", "share_of_atoms": 0.088, "formation_energy_eV_per_atom": -2.221, "structure_is_from": "the Materials Project"}, {"formula": "O2", "share_of_atoms": 0.015}], "energy_above_that_mixture_meV_per_atom": 16}, "notes_on_the_results": {"notes": ["Through its 6 O, Mg shares corners with 6 S. Through its 6 O, each Cr shares corners with 6 S. Through its 4 O, each S shares corners with 1 Mg and 3 Cr.", "Another structure of this formula, one from the Materials Project in space group R3 too, lies 3 meV per atom below the crystal, which counts as a tie, and has nearly the same volume.", "The Cr ions lie on a symmetry axis and, by a rough count from the net moment, may have their d level partly filled, and no run started from a Jahn–Teller distortion that alternates from ion to ion. So r²SCAN+U could have missed a gap that needs such a distortion, or an order of the orbitals or charges.", "Occupations of the d shells' natural orbitals, out of 1 for each spin, with U = 1 eV on Cr: Cr1, majority 0.97, 0.96 × 2, 0.28 × 2 and minority 0.22 × 2, 0.09 × 2, 0.08; Cr2, majority 0.97 × 2, 0.91, 0.28 × 2 and minority 0.22 × 2, 0.09 × 3; Cr3, majority 0.97 × 2, 0.65, 0.33 × 2 and minority 0.26 × 2, 0.14, 0.10 × 2.", "The electrons with a U may settle in several states, and this is the lowest that a search found in this cell.", "The band gap is indirect, from the zone-boundary point k = (0.5, 0, 0.5) to Γ. Both edges of the gap belong to the majority spin. The least direct gap within one spin lies at the zone-boundary point k = (0.5, 0, 0.5). Here k is in the reciprocal axes of the conventional cell."]}, "run_times": {"relaxation_and_ground_state": ["The learned potential PET-OMat, first guess at the structure, which DFT may not use (34 atoms): 12 s on 4 vCPUs (AMD EPYC).", "r²SCAN+U single point, 26 runs (spin-polarised): from 11 s (34 atoms, 25 k-points) to 86 s (68 atoms, 108 k-points) on 16 vCPUs (AMD EPYC), summing to 16 min.", "r²SCAN+U single point, 6 runs (34 atoms, 16 k-points, spin-polarised, light settings): 20 to 43 s each on 4 vCPUs (AMD EPYC), summing to 3.5 min.", "r²SCAN+U search for the lowest filling of the orbitals, 2 runs (34 atoms, 9 k-points, spin-polarised, light settings): 32 to 93 s each on 4 vCPUs (AMD EPYC).", "r²SCAN+U relaxation, 3 runs (spin-polarised): from 65 s (68 atoms, 32 k-points, 7 steps) to 81 s (34 atoms, 98 k-points, 10 steps) on 16 vCPUs (AMD EPYC), summing to 3.5 min.", "r²SCAN+U single point (34 atoms, 4×4×4 k-mesh, light settings): 29 s on 16 vCPUs (AMD EPYC).", "r²SCAN+U single point with band energies, 2 runs (34 atoms, 6×6×6 k-mesh, spin-polarised): 64 s (bands at 26 k-points) and 1.9 min (bands at 91 k-points) on 16 vCPUs (AMD EPYC).", "Together these used 6.5 vCPU-hours."]}}